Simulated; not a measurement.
{"formula": "Ti5Co6Pd", "space_group": "Cmmm", "property": "a calculation that gave no result", "of": {"calculation": "magnetocrystalline anisotropy", "settings": {"functional": "r2SCAN", "self-consistent": false}}, "method": {"name": "magnetocrystalline anisotropy, for the crystal as relaxed in r²SCAN", "program": "dft"}, "notes": ["The remaining notes are on the crystal's structure and ground state.", "r²SCAN puts the magnetic metals Cr, Fe and Co too low in energy beside many of their compounds, so one that has been made can seem unstable, most of all where that element is among its competing phases.", "r²SCAN can give a metal moments that are too large, or that the real one lacks, and can choose the wrong order."], "structure": {"cell": {"a": 4.222, "b": 12.654, "c": 5.893}, "sites": [["Ti", "2a", 0, 0, 0], ["Ti", "4i", 0, 0.3325, 0], ["Ti", "4j", 0, 0.3419, 0.5], ["Co", "4l", 0, 0.5, 0.2305], ["Co", "8n", 0, 0.1724, 0.2476], ["Pd", "2d", 0, 0, 0.5]], "relaxed_in": "r²SCAN", "starting_structure": "a calculated one from the Alexandria database"}, "ground_state": {"method": "r²SCAN", "program": "dft", "energy_above_hull_meV_per_atom": 54, "magnetic_order": "antiferromagnetic"}, "notes_on_the_results": {"notes": ["The anisotropy is not settled, since the spins' response to spin–orbit coupling comes out unstable. An unstable response may be the method's fault, or the calculated collinear order may be no minimum."]}, "run_times": {"this_calculation": ["r²SCAN single point with force-theorem magnetic anisotropy, stopped by an error, 3 runs (12 atoms, 300 k-points, spin-polarised): 2.1 to 4.7 min each on 16 vCPUs (Intel Xeon), summing to 8.9 min."]}}